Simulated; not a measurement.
{"subject": "A step of wet etching: the Si–O bond of SiF₃–OSi(OH)₂F, attacked in water by HF, with 3 further water molecules", "context": "The cluster is a free molecule that stands for one site of SiO₂, with no lattice to hold it. The etchant is met in dilute HF. Clusters and etchants are crossed systematically, so this needn't be a workable etch, and one step's rate isn't a film's etch rate.", "cluster_smiles": "O[Si](O)(F)[O:2][Si:1](F)(F)F", "etchant_smiles": "[FH:3]", "numbered_atoms": "1 is the centre, 2 leaves it, and 3 or an atom like it attacks. Protons on N, O, S and halogens are free to move, so the names are of the starting forms.", "total_charge": 0, "method": {"search": "A learned potential (OrbMol-v2), with a correction for the solvent that we fitted to DFT, searched at random for the complexes, intermediates and saddles, with protons passing directly or by way of the other molecules. It kept only paths on which the named etchant breaks the named bond, though a water may bind the centre too, and which leave the cluster's other bonds whole. So an attack by another of the molecules, on another bond or on a capping group may be faster. Most of that search ran on a quicker network that we taught to copy the potential, which then refined the lowest. All structures are closed shells, so no path by way of radicals, or of the solid's own electrons and holes, was searched.", "structures_and_vibrations": "B3LYP-D4 in PySCF, in a C-PCM continuum of water with SMD's radii (but at least 2 Å for metals), then converged the lowest candidates, followed each saddle downhill to both its ends by relaxations in short steps, and gave the vibrations, by differences of its forces. Its basis is def2-SVP on H to F, and def2-TZVP on heavier atoms without the main groups' f functions, with diffuse functions on N, chalcogens and halogens. Every structure, vibration and energy here is from DFT or beyond. ", "energies": "Final energies are single points by PySCF, in the def2-TZVPD basis with density fitting, in SMD's continuum of water at 25 °C, with SMD18's radii for Br and I and at least 2 Å for each metal. Elements past Kr have def2's scalar-relativistic core potentials, and there is no other relativity, no spin–orbit coupling and no counterpoise correction. The second continuum is C-PCM, with 1.2 times the van der Waals radii (1.32 Å for H, and at least 2.4 Å for metals) and no surface tensions. The values in a vacuum are on the same structures. There most ions with two or more negative charges don't bind their last electrons, which only the basis holds in. CCSD(T) is a composite estimate of its basis limit in a vacuum, with ωB97M-V's solvation energy added: Hartree–Fock in quadruple zeta, MP2's correlation extrapolated from triple and quadruple zeta (both by PySCF), and Psi4's DLPNO-CCSD(T) less its local MP2 in triple zeta, with its normal cut-offs, but for a tight one on pairs and looser ones on triples. The bases are jun-cc-pV(n+d)Z for H, B to F and Al to Cl, cc-pwCVnZ for the d block, and aug-cc-pwCVnZ less its highest diffuse shell for the heavier p block, with core potentials from Cu on. The d block's outer cores and the heavier p block's d shells are correlated, and other cores are frozen. On 14 small reactions of ours, the local approximation was 0.014 eV (0.6% of their mean size) from canonical CCSD(T) on average, and at most 0.04 eV (3%), and bound every complex a little too weakly.", "charges_and_bond_orders": "Charges, Wiberg's bond orders (both in intrinsic atomic orbitals) and frontier levels are ωB97M-V's in SMD. Atoms are numbered by their lines in that point's own structure, and angles are in degrees.", "free_energies": "A free energy adds to each method's energy the zero-point and thermal terms of a rigid rotor and harmonic oscillator, with Grimme's free-rotor entropy for soft modes, at 1 mol/L. Each state is the lowest arrangement that was found for it, with no symmetry number or entropy of conformers, so values are for one bond. Changes of conformer and of hydrogen bonds, the moves of protons away from an intermediate's centre or within the reactants' and products' complexes, and a metal's uptake of water are all taken to be fast.", "barriers_and_rates": "The barrier is the largest rise in free energy along the path, from the separate reactants, their complex, or any intermediate that is reached before that rise's top. B3LYP-D4, with estimated thermal terms, judges which minima off the path are so reached. But where such a minimum seemed deep enough to raise the barrier, and its way in lay within about 30 kJ/mol of that top, ωB97M-V at 25 °C settles it for all methods. Every method's barrier is along the path that is lowest by ωB97M-V, which needn't be its own lowest. Rates are Eyring's, with no tunnelling or recrossing. The continuum is that of pure water at 25 °C at every temperature, which is a rough stand-in for a hot or concentrated bath, and its own entropy is counted in the energy. Bringing molecules together costs a gas's entropy here, so a barrier from the separate reactants probably grows too fast with temperature, by roughly 15 kJ/mol in 100 K, and these rates give no reliable activation energy."}, "known_errors": "These calculations missed their check against measurements, in every method. On 31 measured rates of molecules in water, ωB97M-V's barriers are 13 kJ/mol (17%) off on average, which is over a hundredfold in rate. It orders 49 of 53 clearly different pairs of molecules' rates rightly, but its differences are about as far off as the measured ones are large. Against 19 etch rates of Si, Ge and their compounds, each taken as one site's barrier, it's 27 kJ/mol (30%) off, and orders only 16 of 21 clear pairs rightly, so it doesn't predict selectivities. Its 22 activation energies are 30 kJ/mol (51%) too low on average. No molecule tested an oxidation, fluoride's attack on Si, or any bond of Si or Ge but Si–O, and nothing tested HfO₂, ZrO₂, a low-k film or any III–V compound but AlN. For Si–O bonds, ωB97M-V's barriers are 13 kJ/mol (19%) too high on average for four methylsiloxanes with H₃O⁺ and OH⁻, but 30 (30%) too low against six etch rates of silica. In our own tests, three new searches in place of the one, with an earlier and less thorough way of following them up, moved 102 barriers by 4 kJ/mol (6%) on average, 13 of them by over 10, and by at most 26. Converging and vibrating the structures again in a triple-zeta basis on every atom moved 21 smaller cases' barriers by 1.2 kJ/mol (1.4%) on average, and by at most 4. The forces leave out the grid's response. Adding it, on a finer grid, moved 34 structures' free energies by 0.3 kJ/mol on average (0.4% of a typical barrier), and by at most 3.", "separate_reactants": {"about": "The zero of every level is the cluster alone at 1 mol/L, and the etchant together with its waters at 1 mol/L, each in the continuum.", "cluster": {"centre": "Si6", "centre's_charge": 2.17, "centre's_neighbours": [{"atoms": "Si6–O5", "group": "O(Si), which leaves", "length_ang": 1.58, "bond_order": 0.77, "charge": -1.03, "hydrogen_bonds_accepted": 0}, {"atoms": "Si6–F7", "group": "F", "length_ang": 1.582, "bond_order": 0.67, "charge": -0.56, "hydrogen_bonds_accepted": 0, "angle_from_the_leaving_atom": 112}, {"atoms": "Si6–F8", "group": "F", "length_ang": 1.582, "bond_order": 0.67, "charge": -0.56, "hydrogen_bonds_accepted": 0, "angle_from_the_leaving_atom": 112}, {"atoms": "Si6–F9", "group": "F", "length_ang": 1.581, "bond_order": 0.67, "charge": -0.56, "hydrogen_bonds_accepted": 0, "angle_from_the_leaving_atom": 111}], "highest_filled_eV": -12.473, "lowest_empty_eV": 0.453, "imaginary_modes_counted_as_real_per_cm": ["12i"]}, "etchant_with_its_waters": {"molecules": "HF + 3 H₂O", "highest_filled_eV": -11.694}}, "mechanism": "associative: the centre takes a new group, and the bond breaks afterwards", "lowest_path_found": [{"point": "the reactants' complex", "molecules": "Si₂H₂O₃F₄ + HF + 3 H₂O", "free_energy_at_25_C_kJ_per_mol": {"ωB97M-V": 17.2, "PBE0-D3(BJ)": 14.6, "r²SCAN-D4": 9.3, "LC-ωPBE-D3(BJ)": 19.0, "ωB97M-V in C-PCM": 20.4}, "energy_without_thermal_terms_by_ωB97M-V_kJ_per_mol": -42.7, "centre": "Si6", "centre's_charge": 2.15, "centre's_neighbours": [{"atoms": "Si6–O5", "group": "O(Si), which leaves", "length_ang": 1.581, "bond_order": 0.78, "charge": -1.02, "hydrogen_bonds_accepted": 0}, {"atoms": "Si6–F7", "group": "F", "length_ang": 1.582, "bond_order": 0.66, "charge": -0.56, "hydrogen_bonds_accepted": 0, "angle_from_the_leaving_atom": 114}, {"atoms": "Si6–F8", "group": "F", "length_ang": 1.588, "bond_order": 0.66, "charge": -0.57, "hydrogen_bonds_accepted": 0, "angle_from_the_leaving_atom": 109}, {"atoms": "Si6–F9", "group": "F", "length_ang": 1.582, "bond_order": 0.67, "charge": -0.56, "hydrogen_bonds_accepted": 0, "angle_from_the_leaving_atom": 113}]}, {"point": "saddle 1", "what": "Between the two ends of its descents, Si6–F10 forms and H16 moves from F10 to O12.", "unstable_mode_per_cm": "189i", "that_mode_mostly_changes": ["Si6–F10", "O12–H16", "F10–H16"], "free_energy_at_25_C_kJ_per_mol": {"ωB97M-V": 21.4, "PBE0-D3(BJ)": 21.4, "r²SCAN-D4": 15.4, "LC-ωPBE-D3(BJ)": 24.0, "ωB97M-V in C-PCM": 31.2}, "energy_without_thermal_terms_by_ωB97M-V_kJ_per_mol": -40.6, "centre": "Si6", "centre's_charge": 2.11, "centre's_neighbours": [{"atoms": "Si6–O5", "group": "O(Si), which leaves", "length_ang": 1.594, "bond_order": 0.75, "charge": -1.02, "hydrogen_bonds_accepted": 0}, {"atoms": "Si6–F7", "group": "F", "length_ang": 1.591, "bond_order": 0.65, "charge": -0.57, "hydrogen_bonds_accepted": 0, "angle_from_the_leaving_atom": 118}, {"atoms": "Si6–F8", "group": "F", "length_ang": 1.589, "bond_order": 0.66, "charge": -0.57, "hydrogen_bonds_accepted": 0, "angle_from_the_leaving_atom": 117}, {"atoms": "Si6–F9", "group": "F", "length_ang": 1.616, "bond_order": 0.61, "charge": -0.59, "hydrogen_bonds_accepted": 0, "angle_from_the_leaving_atom": 104}, {"atoms": "Si6–F10", "group": "FH", "length_ang": 2.322, "bond_order": 0.17, "charge": -0.58, "hydrogen_bonds_accepted": 0, "angle_from_the_leaving_atom": 82}], "other_changing_bonds": [{"atoms": "F10–H16", "length_ang": 1.124, "bond_order": 0.42}, {"atoms": "O12–H16", "length_ang": 1.224, "bond_order": 0.4}]}, {"point": "intermediate 1", "what": "an adduct", "molecules": "Si₂H₂O₃F₅⁻ + H₃O⁺ + 2 H₂O", "free_energy_at_25_C_kJ_per_mol": {"ωB97M-V": -7.4, "PBE0-D3(BJ)": -6.7, "r²SCAN-D4": -12.1, "LC-ωPBE-D3(BJ)": -6.5, "ωB97M-V in C-PCM": 8.7}, "energy_without_thermal_terms_by_ωB97M-V_kJ_per_mol": -81.0, "centre": "Si6", "centre's_charge": 2.06, "centre's_neighbours": [{"atoms": "Si6–O5", "group": "O(Si), which leaves", "length_ang": 1.651, "bond_order": 0.66, "charge": -1.03, "hydrogen_bonds_accepted": 0}, {"atoms": "Si6–F7", "group": "F", "length_ang": 1.631, "bond_order": 0.6, "charge": -0.6, "hydrogen_bonds_accepted": 0, "angle_from_the_leaving_atom": 120}, {"atoms": "Si6–F8", "group": "F", "length_ang": 1.628, "bond_order": 0.61, "charge": -0.6, "hydrogen_bonds_accepted": 0, "angle_from_the_leaving_atom": 120}, {"atoms": "Si6–F9", "group": "F", "length_ang": 1.679, "bond_order": 0.54, "charge": -0.64, "hydrogen_bonds_accepted": 0, "angle_from_the_leaving_atom": 93}, {"atoms": "Si6–F10", "group": "F", "length_ang": 1.729, "bond_order": 0.47, "charge": -0.6, "hydrogen_bonds_accepted": 1, "angle_from_the_leaving_atom": 90}]}, {"point": "saddle 2", "what": "Between the two ends of its descents, Si6–O12 forms and H22 moves from O11 to O13.", "unstable_mode_per_cm": "348i", "that_mode_mostly_changes": ["O13–H22", "O11–H22"], "free_energy_at_25_C_kJ_per_mol": {"ωB97M-V": 8.9, "PBE0-D3(BJ)": 18.8, "r²SCAN-D4": 4.7, "LC-ωPBE-D3(BJ)": 12.3, "ωB97M-V in C-PCM": 29.2}, "energy_without_thermal_terms_by_ωB97M-V_kJ_per_mol": -61.3, "centre": "Si6", "centre's_charge": 2.0, "centre's_neighbours": [{"atoms": "Si6–O5", "group": "O(Si), which leaves", "length_ang": 1.719, "bond_order": 0.57, "charge": -1.04, "hydrogen_bonds_accepted": 0}, {"atoms": "Si6–F7", "group": "F", "length_ang": 1.653, "bond_order": 0.56, "charge": -0.62, "hydrogen_bonds_accepted": 0, "angle_from_the_leaving_atom": 98}, {"atoms": "Si6–F8", "group": "F", "length_ang": 1.673, "bond_order": 0.55, "charge": -0.63, "hydrogen_bonds_accepted": 0, "angle_from_the_leaving_atom": 166}, {"atoms": "Si6–F9", "group": "F", "length_ang": 1.702, "bond_order": 0.49, "charge": -0.6, "hydrogen_bonds_accepted": 1, "angle_from_the_leaving_atom": 89}, {"atoms": "Si6–F10", "group": "F", "length_ang": 1.687, "bond_order": 0.52, "charge": -0.63, "hydrogen_bonds_accepted": 0, "angle_from_the_leaving_atom": 91}, {"atoms": "Si6–O12", "group": "OH₂", "length_ang": 2.149, "bond_order": 0.25, "charge": -0.66, "hydrogen_bonds_accepted": 1, "angle_from_the_leaving_atom": 84}], "other_changing_bonds": [{"atoms": "O11–H22", "length_ang": 1.182, "bond_order": 0.44}, {"atoms": "O13–H22", "length_ang": 1.236, "bond_order": 0.39}]}, {"point": "intermediate 2", "what": "an adduct", "molecules": "Si₂H₄O₄F₅⁻ + H₃O⁺ + H₂O", "free_energy_at_25_C_kJ_per_mol": {"ωB97M-V": 0.3, "PBE0-D3(BJ)": 12.1, "r²SCAN-D4": -1.7, "LC-ωPBE-D3(BJ)": 5.8, "ωB97M-V in C-PCM": 17.9}, "energy_without_thermal_terms_by_ωB97M-V_kJ_per_mol": -76.3, "centre": "Si6", "centre's_charge": 1.98, "centre's_neighbours": [{"atoms": "Si6–O5", "group": "O(Si), which leaves", "length_ang": 1.708, "bond_order": 0.59, "charge": -1.03, "hydrogen_bonds_accepted": 0}, {"atoms": "Si6–F7", "group": "F", "length_ang": 1.695, "bond_order": 0.51, "charge": -0.63, "hydrogen_bonds_accepted": 1, "angle_from_the_leaving_atom": 94}, {"atoms": "Si6–F8", "group": "F", "length_ang": 1.696, "bond_order": 0.5, "charge": -0.61, "hydrogen_bonds_accepted": 1, "angle_from_the_leaving_atom": 93}, {"atoms": "Si6–F9", "group": "F", "length_ang": 1.669, "bond_order": 0.54, "charge": -0.63, "hydrogen_bonds_accepted": 0, "angle_from_the_leaving_atom": 97}, {"atoms": "Si6–F10", "group": "F", "length_ang": 1.719, "bond_order": 0.48, "charge": -0.6, "hydrogen_bonds_accepted": 1, "angle_from_the_leaving_atom": 95}, {"atoms": "Si6–O12", "group": "OH₂", "length_ang": 1.969, "bond_order": 0.35, "charge": -0.67, "hydrogen_bonds_accepted": 0, "angle_from_the_leaving_atom": 178}]}, {"point": "saddle 3", "what": "Between the two ends of its descents, H22 moves from O13 to O5.", "unstable_mode_per_cm": "231i", "that_mode_mostly_changes": ["O13–H22", "O5–H22"], "free_energy_at_25_C_kJ_per_mol": {"ωB97M-V": -0.2, "PBE0-D3(BJ)": 10.2, "r²SCAN-D4": -4.3, "LC-ωPBE-D3(BJ)": 2.3, "ωB97M-V in C-PCM": 14.5}, "energy_without_thermal_terms_by_ωB97M-V_kJ_per_mol": -70.5, "note": "By ωB97M-V, with the thermal terms, it lies under a neighbouring minimum, and so is no barrier from that side.", "centre": "Si6", "centre's_charge": 2.0, "centre's_neighbours": [{"atoms": "Si6–O5", "group": "OH(Si), which leaves", "length_ang": 1.883, "bond_order": 0.4, "charge": -0.9, "hydrogen_bonds_accepted": 0}, {"atoms": "Si6–F7", "group": "F", "length_ang": 1.675, "bond_order": 0.52, "charge": -0.63, "hydrogen_bonds_accepted": 0, "angle_from_the_leaving_atom": 87}, {"atoms": "Si6–F8", "group": "F", "length_ang": 1.663, "bond_order": 0.55, "charge": -0.63, "hydrogen_bonds_accepted": 0, "angle_from_the_leaving_atom": 177}, {"atoms": "Si6–F9", "group": "F", "length_ang": 1.681, "bond_order": 0.53, "charge": -0.61, "hydrogen_bonds_accepted": 1, "angle_from_the_leaving_atom": 89}, {"atoms": "Si6–F10", "group": "F", "length_ang": 1.662, "bond_order": 0.54, "charge": -0.63, "hydrogen_bonds_accepted": 0, "angle_from_the_leaving_atom": 87}, {"atoms": "Si6–O11", "group": "OH₂", "length_ang": 1.882, "bond_order": 0.4, "charge": -0.68, "hydrogen_bonds_accepted": 0, "angle_from_the_leaving_atom": 87}], "other_changing_bonds": [{"atoms": "O5–H22", "length_ang": 1.145, "bond_order": 0.47}, {"atoms": "O13–H22", "length_ang": 1.28, "bond_order": 0.35}]}, {"point": "intermediate 3", "what": "an adduct", "molecules": "Si₂H₅O₄F₅ + 2 H₂O", "free_energy_at_25_C_kJ_per_mol": {"ωB97M-V": -6.2, "PBE0-D3(BJ)": 6.3, "r²SCAN-D4": -6.9, "LC-ωPBE-D3(BJ)": -2.6, "ωB97M-V in C-PCM": 6.8}, "energy_without_thermal_terms_by_ωB97M-V_kJ_per_mol": -76.7, "centre": "Si6", "centre's_charge": 2.01, "centre's_neighbours": [{"atoms": "Si6–O5", "group": "OH(Si), which leaves", "length_ang": 1.909, "bond_order": 0.38, "charge": -0.86, "hydrogen_bonds_accepted": 0}, {"atoms": "Si6–F7", "group": "F", "length_ang": 1.661, "bond_order": 0.55, "charge": -0.62, "hydrogen_bonds_accepted": 0, "angle_from_the_leaving_atom": 89}, {"atoms": "Si6–F8", "group": "F", "length_ang": 1.658, "bond_order": 0.56, "charge": -0.63, "hydrogen_bonds_accepted": 0, "angle_from_the_leaving_atom": 176}, {"atoms": "Si6–F9", "group": "F", "length_ang": 1.664, "bond_order": 0.54, "charge": -0.63, "hydrogen_bonds_accepted": 0, "angle_from_the_leaving_atom": 87}, {"atoms": "Si6–F10", "group": "F", "length_ang": 1.678, "bond_order": 0.51, "charge": -0.62, "hydrogen_bonds_accepted": 0, "angle_from_the_leaving_atom": 84}, {"atoms": "Si6–O11", "group": "OH₂", "length_ang": 1.883, "bond_order": 0.4, "charge": -0.69, "hydrogen_bonds_accepted": 0, "angle_from_the_leaving_atom": 87}]}, {"point": "saddle 4", "what": "Between the two ends of its descents, Si6–O5 breaks.", "unstable_mode_per_cm": "43i", "that_mode_mostly_changes": ["O5–Si6"], "free_energy_at_25_C_kJ_per_mol": {"ωB97M-V": 12.5, "PBE0-D3(BJ)": 17.4, "r²SCAN-D4": 10.3, "LC-ωPBE-D3(BJ)": 15.2, "ωB97M-V in C-PCM": 27.4}, "energy_without_thermal_terms_by_ωB97M-V_kJ_per_mol": -58.7, "centre": "Si6", "centre's_charge": 2.08, "centre's_neighbours": [{"atoms": "Si6–O5", "group": "OH(Si), which leaves", "length_ang": 3.191, "bond_order": 0, "charge": -0.9, "hydrogen_bonds_accepted": 0}, {"atoms": "Si6–F7", "group": "F", "length_ang": 1.66, "bond_order": 0.55, "charge": -0.63, "hydrogen_bonds_accepted": 0, "angle_from_the_leaving_atom": 84}, {"atoms": "Si6–F8", "group": "F", "length_ang": 1.634, "bond_order": 0.6, "charge": -0.6, "hydrogen_bonds_accepted": 0, "angle_from_the_leaving_atom": 68}, {"atoms": "Si6–F9", "group": "F", "length_ang": 1.659, "bond_order": 0.55, "charge": -0.63, "hydrogen_bonds_accepted": 0, "angle_from_the_leaving_atom": 85}, {"atoms": "Si6–F10", "group": "F", "length_ang": 1.618, "bond_order": 0.61, "charge": -0.6, "hydrogen_bonds_accepted": 0, "angle_from_the_leaving_atom": 177}, {"atoms": "Si6–O13", "group": "OH₂", "length_ang": 1.746, "bond_order": 0.53, "charge": -0.71, "hydrogen_bonds_accepted": 0, "angle_from_the_leaving_atom": 74}]}, {"point": "the products' complex", "molecules": "SiHOF₄⁻ + SiH₃O₃F + H₃O⁺ + H₂O", "free_energy_at_25_C_kJ_per_mol": {"ωB97M-V": 4.5, "PBE0-D3(BJ)": 7.5, "r²SCAN-D4": -0.9, "LC-ωPBE-D3(BJ)": 8.3, "ωB97M-V in C-PCM": 19.4}, "energy_without_thermal_terms_by_ωB97M-V_kJ_per_mol": -68.6, "centre": "Si6", "centre's_charge": 2.06, "centre's_neighbours": [{"atoms": "Si6–O5", "group": "OH(Si), which leaves", "length_ang": 3.78, "bond_order": 0, "charge": -0.89, "hydrogen_bonds_accepted": 1}, {"atoms": "Si6–F7", "group": "F", "length_ang": 1.628, "bond_order": 0.61, "charge": -0.6, "hydrogen_bonds_accepted": 0}, {"atoms": "Si6–F8", "group": "F", "length_ang": 1.693, "bond_order": 0.51, "charge": -0.62, "hydrogen_bonds_accepted": 1}, {"atoms": "Si6–F9", "group": "F", "length_ang": 1.678, "bond_order": 0.54, "charge": -0.64, "hydrogen_bonds_accepted": 0}, {"atoms": "Si6–F10", "group": "F", "length_ang": 1.65, "bond_order": 0.57, "charge": -0.58, "hydrogen_bonds_accepted": 1}, {"atoms": "Si6–O13", "group": "OH", "length_ang": 1.673, "bond_order": 0.68, "charge": -0.86, "hydrogen_bonds_accepted": 1}]}], "barrier": {"at_25_C_kJ_per_mol": {"ωB97M-V": 21.4, "PBE0-D3(BJ)": 25.5, "r²SCAN-D4": 22.4, "LC-ωPBE-D3(BJ)": 24.0, "ωB97M-V in C-PCM": 31.2}, "range_over_the_methods_kJ_per_mol": 9.8, "that_range_as_percent_of_ωB97M-V's_barrier": 46, "by_ωB97M-V_it_runs": "from the separate reactants to saddle 1", "its_parts_by_ωB97M-V_kJ_per_mol": {"energy_in_a_vacuum": 29.9, "the_continuum": -70.4, "zero_point_energy": 6.1, "thermal_enthalpy": -2.2, "minus_T_times_entropy": 58.0}, "the_same_rise_by_the_structures'_B3LYP-D4_kJ_per_mol": 10.1}, "rates": [{"celsius": 25, "barrier_by_ωB97M-V_kJ_per_mol": 21.4, "log10_of_the_rate_per_second_with_1_mol_per_L_of_etchant": {"ωB97M-V": 9.0, "PBE0-D3(BJ)": 8.3, "r²SCAN-D4": 8.9, "LC-ωPBE-D3(BJ)": 8.6, "ωB97M-V in C-PCM": 7.3}, "log10_of_the_dilute_rate_constant_from_the_separate_reactants_by_ωB97M-V_L_per_mol_s": 9.0}, {"celsius": 80, "barrier_by_ωB97M-V_kJ_per_mol": 32.5, "log10_of_the_rate_per_second_with_1_mol_per_L_of_etchant": {"ωB97M-V": 8.1, "PBE0-D3(BJ)": 8.1, "r²SCAN-D4": 8.9, "LC-ωPBE-D3(BJ)": 7.7, "ωB97M-V in C-PCM": 6.6}}], "net_reaction": {"about": "That bond's reaction with the neutral reagent, between separate molecules in the continuum with no explicit water, each at 1 mol/L but for water, which is pure. Against eight measured equilibria, ωB97M-V's net reactions are 28 kJ/mol (109%) too favourable for the four in which HF replaces a borate's OH, and 6 (47%) off on average for the rest. Against the NBS tables (Wagman et al., J. Phys. Chem. Ref. Data 11, Suppl. 2, 1982), ωB97M-V in SMD hydrates a lone HF 14 kJ/mol (43%) too weakly, and a water 4 kJ/mol (16%) too strongly, which by itself makes the side with HF too high.", "smiles": "F + O[Si](O)(F)O[Si](F)(F)F >> F[Si](F)(F)F + O[Si](O)(O)F", "free_energy_at_25_C_kJ_per_mol": {"ωB97M-V": -16.0, "PBE0-D3(BJ)": -14.4, "r²SCAN-D4": -19.0, "LC-ωPBE-D3(BJ)": -12.2, "CCSD(T)": -15.8, "ωB97M-V in C-PCM": -12.6}, "energy_without_thermal_terms_by_ωB97M-V_kJ_per_mol": -7.9}, "starts_in_the_search": 9972, "series": ["SiF₃ bound to another Si through O, in which what changes is the group that leaves", "SiF₃–OSi(OH)₂F with each etchant"], "structures_ang": {"the separate cluster": ["O -1.626 -0.254 -1.285", "Si -0.560 0.776 -0.657", "O 0.431 1.344 -1.794", "F -1.292 1.997 0.077", "O 0.223 -0.018 0.522", "Si 0.811 -1.156 1.448", "F -0.215 -2.343 1.649", "F 2.135 -1.773 0.841", "F 1.168 -0.588 2.879", "H -2.148 -0.030 -2.071", "H 1.074 2.046 -1.608"], "the reactants' complex": ["O 0.791 -0.643 1.401", "Si -0.460 -1.539 0.916", "O -1.905 -0.841 1.001", "F -0.550 -2.853 1.823", "O -0.121 -2.089 -0.584", "Si 0.015 -2.061 -2.159", "F -0.616 -0.772 -2.825", "F -0.768 -3.294 -2.781", "F 1.508 -2.220 -2.655", "F -2.310 1.219 -0.545", "O 1.590 0.393 -1.143", "O 0.365 1.837 2.318", "O -0.190 2.232 -0.346", "H 0.642 0.245 1.825", "H -2.122 -0.062 0.421", "H -1.328 1.707 -0.475", "H 1.757 0.014 -0.259", "H 2.459 0.650 -1.488", "H -0.370 1.948 2.942", "H 1.121 2.290 2.725", "H 0.005 2.227 0.623", "H 0.487 1.611 -0.736"], "saddle 1": ["O -0.748 1.844 -1.061", "Si -1.627 1.116 0.078", "O -2.531 -0.124 -0.413", "F -2.683 2.203 0.602", "O -0.697 0.689 1.343", "Si 0.444 0.876 2.441", "F 1.945 1.018 1.933", "F 0.279 0.067 3.799", "F 0.208 2.377 2.991", "F 0.940 -1.301 1.802", "O -1.217 -2.200 -1.529", "O 1.210 -1.526 -0.520", "O 1.771 0.974 -1.408", "H 0.191 1.565 -1.222", "H -2.097 -0.907 -0.842", "H 1.062 -1.411 0.690", "H -1.269 -2.231 -2.499", "H -1.515 -3.076 -1.230", "H 1.445 -0.635 -0.892", "H 0.343 -1.787 -0.928", "H 2.135 1.053 -2.305", "H 2.412 1.417 -0.828"], "intermediate 1": ["O -0.405 2.299 -0.649", "Si -1.211 1.360 0.422", "O -2.265 0.336 -0.250", "F -2.112 2.322 1.338", "O -0.068 0.644 1.288", "Si 0.254 -0.471 2.461", "F -0.347 -1.982 2.331", "F 1.266 -0.095 3.679", "F -1.064 -0.019 3.396", "F 1.634 -1.006 1.566", "O 1.807 1.162 -1.856", "O 1.473 -1.187 -1.019", "O -1.039 -1.751 -1.505", "H -0.904 2.831 -1.290", "H -1.902 -0.443 -0.741", "H 1.560 -1.152 -0.024", "H 2.629 1.549 -1.514", "H 1.076 1.678 -1.441", "H 1.637 -0.213 -1.375", "H 0.513 -1.436 -1.227", "H -1.299 -2.611 -1.133", "H -1.231 -1.813 -2.456"], "saddle 2": ["O 2.252 -0.066 0.017", "Si 1.445 -1.463 0.314", "O 2.139 -2.371 1.473", "F 1.570 -2.403 -0.983", "O -0.090 -1.078 0.507", "Si -0.947 0.017 1.519", "F -1.755 -1.108 2.421", "F -1.626 1.360 2.250", "F -2.159 0.116 0.329", "F 0.375 0.132 2.560", "O -0.383 1.485 -2.291", "O 0.084 1.516 0.377", "O -1.824 -0.448 -2.200", "H 3.218 -0.015 0.082", "H 2.108 -2.051 2.388", "H -2.008 -0.440 -1.225", "H -0.863 2.260 -2.634", "H -0.223 1.645 -1.320", "H 0.061 2.385 0.814", "H 1.035 1.258 0.308", "H -1.325 -1.263 -2.382", "H -1.083 0.533 -2.324"], "intermediate 2": ["O 1.469 -2.543 1.263", "Si 1.799 -1.290 0.279", "O 1.581 -1.663 -1.310", "F 3.369 -0.998 0.459", "O 0.951 0.022 0.568", "Si -0.538 0.488 1.264", "F -0.737 -0.960 2.123", "F -0.548 1.969 0.437", "F 0.100 1.231 2.615", "F -1.508 -0.175 0.008", "O 0.320 2.072 -2.151", "O -2.278 1.043 1.999", "O -0.412 -0.307 -2.371", "H 0.652 -2.438 1.785", "H 1.963 -2.464 -1.703", "H -0.995 -0.342 -1.564", "H -0.189 2.705 -2.683", "H 0.032 2.207 -1.220", "H -3.035 0.484 1.751", "H -2.299 1.129 2.968", "H 0.386 -0.870 -2.127", "H -0.084 0.700 -2.389"], "saddle 3": ["O 2.797 1.175 -1.604", "Si 2.284 0.033 -0.585", "O 2.558 -1.410 -1.263", "F 3.130 0.098 0.781", "O 0.737 0.310 -0.101", "Si -0.667 0.978 -1.164", "F 0.012 0.119 -2.431", "F -1.944 1.495 -2.095", "F 0.265 2.340 -1.485", "F -1.317 1.606 0.231", "O -1.607 -0.602 -0.759", "O -2.311 -1.059 1.746", "O 0.204 -0.208 2.207", "H 2.163 1.894 -1.785", "H 2.460 -2.223 -0.743", "H 0.231 0.584 2.770", "H -1.241 -1.425 -1.124", "H -1.904 -0.783 0.185", "H -2.541 -1.979 1.959", "H -3.056 -0.521 2.063", "H -0.739 -0.520 2.202", "H 0.483 0.100 0.996"], "intermediate 3": ["O -1.447 -1.889 -0.302", "Si -0.160 -1.745 0.644", "O 1.035 -2.792 0.338", "F -0.607 -2.122 2.136", "O 0.370 -0.174 0.778", "Si 1.417 0.767 -0.511", "F 2.775 0.014 0.079", "F 2.237 1.590 -1.694", "F 1.487 2.010 0.593", "F 1.016 -0.510 -1.523", "O -0.185 1.565 -1.099", "O -0.069 1.086 2.909", "O -2.071 0.032 -2.088", "H -1.703 -1.201 -0.969", "H 1.443 -2.792 -0.542", "H 0.200 0.338 1.677", "H -0.920 1.004 -1.498", "H 0.535 1.847 2.935", "H -1.937 -0.210 -3.020", "H 0.142 0.565 3.702", "H -2.971 0.394 -2.037", "H -0.586 2.224 -0.509"], "saddle 4": ["O 0.029 1.396 2.227", "Si 1.201 1.685 1.153", "O 2.356 0.555 1.031", "F 1.974 2.969 1.733", "O 0.512 2.054 -0.279", "Si -1.225 0.027 -2.027", "F 0.244 -0.366 -2.694", "F -1.138 1.509 -2.710", "F -2.486 0.538 -1.078", "F -2.108 -0.943 -2.973", "O 1.677 -1.798 -0.228", "O -1.710 -0.675 1.726", "O -0.687 -0.864 -0.625", "H -0.617 0.664 2.087", "H 2.162 -0.302 0.581", "H -2.657 -0.464 1.776", "H 1.701 -2.584 0.343", "H 2.205 -2.025 -1.011", "H 1.078 2.202 -1.052", "H -1.584 -1.459 2.287", "H 0.236 -1.288 -0.542", "H -1.164 -0.832 0.275"], "the products' complex": ["O -1.922 2.013 1.246", "Si -0.473 2.224 0.555", "O -0.465 2.010 -1.070", "F -0.098 3.752 0.850", "O 0.734 1.322 1.158", "Si -0.934 -2.052 0.800", "F -2.376 -2.613 1.306", "F -1.663 -0.582 0.380", "F -0.194 -3.489 1.250", "F -0.008 -1.235 1.894", "O 2.705 0.276 -0.623", "O 0.656 -0.201 -2.034", "O -0.415 -2.204 -0.783", "H -2.293 1.117 1.148", "H -1.101 2.483 -1.631", "H 0.186 -0.991 -1.595", "H 2.219 0.692 0.122", "H 3.141 -0.505 -0.245", "H 0.136 0.619 -1.788", "H 1.555 -0.084 -1.522", "H 0.095 -3.007 -0.973", "H 0.516 0.453 1.555"]}, "run_times": ["search by a learned potential (OrbMol-v2) plus a model of solvation, 3 runs (11 to 22 atoms): 83 to 1,620 s each on 16 vCPUs (AMD EPYC, Intel Xeon).", "convergence of saddles, with the descents to their ends, by B3LYP-D4 in C-PCM water, in PySCF, 4 runs (22 atoms): 389 to 800 s each on 8 vCPUs (AMD EPYC, Intel Xeon).", "relaxation of the lowest candidates by B3LYP-D4 in C-PCM water, in PySCF, 6 runs (22 atoms): 76 to 501 s each on 8 vCPUs (AMD EPYC, Intel Xeon).", "vibrations by B3LYP-D4 in C-PCM water, in PySCF, 10 runs (11 to 22 atoms): 98 to 866 s each on 16 vCPUs (AMD EPYC, Intel Xeon).", "relaxation of the lowest candidates by B3LYP-D4 in C-PCM water, in PySCF, 5 runs (2 to 11 atoms): 12 to 410 s each on 4 vCPUs (AMD EPYC, Intel Xeon).", "vibrations by B3LYP-D4 in C-PCM water, in PySCF, 4 runs (2 to 11 atoms): 7 to 113 s each on 4 vCPUs (AMD EPYC).", "search by a learned potential (OrbMol-v2) plus a model of solvation, 3 runs (2 to 8 atoms): 11 to 142 s each on 4 vCPUs (AMD EPYC, Intel Xeon).", "def2-TZVPD single points in PySCF, in four functionals in SMD water, and in ωB97M-V also in C-PCM and a vacuum, 14 runs (2 to 22 atoms): 11 to 1,165 s each on 4 vCPUs (AMD EPYC, Intel Xeon)."]}